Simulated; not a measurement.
{"material": "bilayer ZnIn₂S₄ (group 186)", "family": "van der Waals bilayers", "design": {"layer": "ZnIn2S4 (group 186)"}, "joint": "bilayer ZnIn₂S₄ (group 186)", "method": "Two layers in vacuum, at 0 K, with their atoms and lattice relaxed in r²SCAN+rVV10 (PAW, 500 eV, and 700 eV for the lattice). They are also pressed up to 1.2 Å closer and relaxed again, and the lower minimum is kept. Stiffnesses are those between the layers' centres of mass, with each plane of atoms free to move as a whole, and that for shear is the mean of two directions. The parted layers keep the joint's lattice. Where a crystal has two unlike gaps that alternate, only one is calculated. What is given for one layer is the bottom one's, and the top one may differ. A gap under 0.05 eV is given as 0. None is given unless r²SCAN+rVV10's runs agree in each atom's moment and in the direct gap at the zone's centre, and HSE06 keeps the atoms' spins. Nothing outside screens the layers' dipole, so a thick crystal's joint may differ. No other stacking, magnetic order or charge-density wave is sought. The band gaps weren't checked against measurements.", "check_against_measurements": {"summary": "Against the shear modes of few-layer graphene, hBN and 18 stacks of chalcogenides, measured by Raman scattering or pump and probe, the mean shear stiffness was 38% off in a change between two of them, and it met the check's bar only without Bi₂Te₃ (Zhao et al., 2014), which had been set aside beforehand. It was too low in every case, and by 26 to 62% in the tellurides, among them MnBi₂Te₄ (Bartram et al., 2022), the only magnet or ternary, and one crystal's softer direction was threefold off (Froehlicher et al., 2017). Against breathing modes the normal stiffness was too low in 17 of 20 crystals, and most of its error is from Bi₂Te₃ and MnBi₂Te₄, whose measurements others contradict. The gap was 0.15 Å wider on average than 26 bulk crystals' (Crystallography Open Database), or 0.08 Å without the four whose outermost atoms are pnictogens. The work of separation missed its bar, and at 0.19 J/m² off in a change did no better than predicting none.", "properties": {"shear stiffness": {"bar": "met", "least_change_taken_as_resolved": "40%"}, "normal stiffness": {"bar": "missed, with an error in a change of 76% on all 20 crystals, against a bar of 28%, and 104% for predicting no change", "least_change_taken_as_resolved": "80%"}, "gap between the layers": {"bar": "missed, with an error in a change of 0.33 Å, against a bar of 0.15, and 0.64 for predicting no change", "least_change_taken_as_resolved": "0.35 Å"}}, "failed": {"work of separation": "an error in a change of 0.19 J/m², against a bar of 0.10 and 0.19 for predicting no change"}}, "start": "The layers began as they lie in a measured crystal, of space group 186 (the Crystallography Open Database's entry 1527302; Kristallografiya 17, 663, 1972). That structure has Zn on one face of each layer and In on the other, in tetrahedral sites that the two can share. Here its cell was first doubled, with rows of Zn and In alternating on both faces, and each layer's halves were given the same heights. That order is assumed, and isn't a measured one. No other is sought. Their gap began at 3.07 Å. Once relaxed, they were pressed 1.2 Å closer and relaxed again, which led to the same energy, within 0.002 J/m².", "spins": "The calculation has no spin polarisation.", "k_mesh": [14, 8], "values": {"normal_stiffness_GPa_per_nm": 47.6, "breathing_mode_per_cm": 22.1, "breathing_mode_share_of_rigid_motion": 0.99, "shear_stiffness_GPa_per_nm": 14.2, "shear_modes_per_cm": [11.6, 12.0], "gap_between_outermost_nuclei_angstrom": 2.986, "nearest_atoms": "S–S", "nearest_distance_angstrom": 3.58, "work_of_separation_J_per_m2": 0.288, "rigid_pull_angstrom_and_J_per_m2": [[-0.3595, 0.0586], [-0.1795, 0.0121], [0.0005, 0.0], [0.1805, 0.0083], [0.3605, 0.0277], [0.5405, 0.052], [0.7205, 0.0776], [0.9005, 0.1023], [1.0805, 0.1251]], "one_layer_as_it_lies_in_the_joint": {"method": "HSE06 plus r²SCAN+rVV10's spin–orbit shift", "band_gap_eV": 2.94}, "bilayer": {"method": "HSE06 plus r²SCAN+rVV10's spin–orbit shift", "band_gap_eV": 2.8}}, "structure_before_relaxing": {"lattice_angstrom": [[3.85, 0.0, 0.0], [0.0, 6.6684, 0.0], [0.0, 0.0, 37.8]], "symbols": ["Zn", "S", "S", "In", "S", "In", "S", "In", "S", "S", "In", "S", "Zn", "S", "Zn", "S", "S", "In", "S", "In", "S", "In", "S", "S", "In", "S", "Zn", "S"], "positions_angstrom": [[0.0, 0.0, 8.88], [0.0, 2.223, 8.096], [0.0, 0.0, 11.348], [0.0, 2.223, 12.73], [1.925, 1.111, 14.112], [1.925, 1.111, 16.58], [0.0, 0.0, 17.364], [1.925, 3.334, 8.88], [1.925, 5.557, 8.096], [1.925, 3.334, 11.348], [1.925, 5.557, 12.73], [0.0, 4.446, 14.112], [0.0, 4.446, 16.58], [1.925, 3.334, 17.364], [0.0, 0.0, 21.22], [0.0, 0.0, 23.688], [1.925, 1.111, 20.436], [1.925, 1.111, 25.07], [0.0, 2.223, 26.452], [0.0, 2.223, 28.92], [0.0, 0.0, 29.704], [1.925, 3.334, 21.22], [1.925, 3.334, 23.688], [0.0, 4.446, 20.436], [0.0, 4.446, 25.07], [1.925, 5.557, 26.452], [1.925, 5.557, 28.92], [1.925, 3.334, 29.704]], "layer": [0, 0, 0, 0, 0, 0, 0, 0, 0, 0, 0, 0, 0, 0, 1, 1, 1, 1, 1, 1, 1, 1, 1, 1, 1, 1, 1, 1]}, "structure": {"lattice_angstrom": [[3.8623, 0.0, 0.0], [0.0, 6.6816, 0.0], [0.0, 0.0, 37.8]], "symbols": ["Zn", "S", "S", "In", "S", "In", "S", "In", "S", "S", "In", "S", "Zn", "S", "Zn", "S", "S", "In", "S", "In", "S", "In", "S", "S", "In", "S", "Zn", "S"], "positions_angstrom": [[0.0, -0.037, 8.958], [0.0, 2.101, 7.977], [0.0, -0.003, 11.333], [0.0, 2.207, 12.728], [1.931, 1.098, 14.115], [1.931, 1.148, 16.655], [0.0, -0.14, 17.414], [1.931, 3.371, 8.797], [1.931, 5.69, 8.102], [1.931, 3.312, 11.331], [1.931, 5.552, 12.708], [0.0, 4.434, 14.098], [0.0, 4.402, 16.457], [1.931, 3.469, 17.34], [0.0, 0.042, 21.312], [0.0, 0.01, 23.686], [1.931, 1.003, 20.469], [1.931, 1.086, 25.064], [0.0, 2.241, 26.461], [0.0, 2.196, 28.988], [0.0, -0.109, 29.738], [1.931, 3.312, 21.207], [1.931, 3.362, 23.744], [0.0, 4.574, 20.401], [0.0, 4.515, 25.14], [1.931, 5.588, 26.52], [1.931, 5.614, 28.897], [1.931, 3.459, 29.823]], "layer": [0, 0, 0, 0, 0, 0, 0, 0, 0, 0, 0, 0, 0, 0, 1, 1, 1, 1, 1, 1, 1, 1, 1, 1, 1, 1, 1, 1]}, "run_times": ["r²SCAN+rVV10 relaxation of the lattice in the DFT code, 2 runs (28 atoms): 111 to 188 s each on 32 vCPUs (AMD EPYC).", "r²SCAN+rVV10 relaxation, with the dipole correction (28 atoms): 94 s on 16 vCPUs (Intel Xeon).", "r²SCAN+rVV10 relaxation, with the dipole correction, 2 runs (14 atoms): 216 to 254 s each on 8 vCPUs (Intel Xeon).", "r²SCAN+rVV10 single points, with the dipole correction, 19 runs (28 atoms): 60 to 738 s each on 16 vCPUs (AMD EPYC, Intel Xeon).", "r²SCAN+rVV10, also with spin–orbit coupling, and HSE06 band edges, 2 runs (14 to 28 atoms): 221 to 327 s each on 32 vCPUs (Intel Xeon)."]}